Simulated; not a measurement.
{"formula": "MnIn2SeS3", "space_group": "P1", "property": "band gap", "method": {"name": "HSE06, without phonons or spin–orbit coupling", "program": "dft", "known_error": "In our tests on eight chalcogenides of divalent manganese, HSE06 missed the measured gap by 0.3 eV on average, and was about 1 eV too narrow in the one oxide."}, "notes": ["Whether the gap is direct is judged in the zone of the magnetic cell, which is twice as large as the crystal's primitive cell and folds its bands.", "HSE06 with spin–orbit coupling isn't set up here for magnets.", "Spin–orbit coupling, which is left out, may change this gap.", "The remaining notes are on the crystal's structure and ground state.", "r²SCAN+rVV10 can choose the wrong magnetic order, or give one to a crystal that really has none."], "structure": {"cell": {"a": 5.595, "b": 5.634, "c": 6.836, "alpha": 113.71, "beta": 113.7, "gamma": 90.39}, "sites": [["Mn", "1a", 0, 0, 0], ["In", "1a", 0.2358, 0.7473, 0.4897], ["In", "1a", 0.4888, 0.5038, 0.9924], ["Se", "1a", 0.6385, 0.1366, 0.7183], ["S", "1a", 0.0934, 0.6168, 0.7373], ["S", "1a", 0.3769, 0.3648, 0.2511], ["S", "1a", 0.8595, 0.8963, 0.2511]], "relaxed_in": "r²SCAN+rVV10", "starting_structure": "a calculated one from the Open Quantum Materials Database"}, "values": {"band_gap_eV": 2.39, "gap_type": "direct", "least_direct_gap_eV": 2.39, "band_gap_with_spin_orbit_eV": null}, "ground_state": {"method": "r²SCAN+rVV10", "program": "dft", "energy_above_hull_meV_per_atom": 48, "band_gap_eV": 1.7, "magnetic_order": "antiferromagnetic"}, "run_times": {"this_property": ["HSE06 single point with band energies (14 atoms, 24 k-points, bands at 4 k-points, spin-polarised): 61 s on 16 vCPUs (AMD EPYC)."]}}